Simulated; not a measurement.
{"formula": "KSr2LaSe4", "space_group": "P2/m", "property": "band gap", "method": {"name": "HSE06, without phonons or spin–orbit coupling, but for the values that name the coupling", "program": "dft", "known_error": "In our tests on 150 semiconductors to which it gave 1 to 4 eV, HSE06 missed the measured gap by 0.3 eV on average, and was up to about 1 eV too narrow in ionic ones."}, "notes": ["The change that spin–orbit coupling makes to the gap is from HSE06 made self-consistent with it.", "In our tests on 16 gaps under 4 eV, HSE06 with the coupling was 0.2 eV narrower than measured on average, and it can be 1 eV narrower in an ionic crystal."], "structure": {"cell": {"a": 7.594, "b": 4.429, "c": 7.675, "beta": 108.68}, "sites": [["K", "1a", 0, 0, 0], ["Sr", "1e", 0.5, 0.5, 0], ["Sr", "1g", 0.5, 0, 0.5], ["La", "1f", 0, 0.5, 0.5], ["Se", "2m", 0.2449, 0, 0.7378], ["Se", "2n", 0.2539, 0.5, 0.2684]], "relaxed_in": "r²SCAN+rVV10", "starting_structure": "a calculated one from the Alexandria database"}, "values": {"band_gap_eV": 2.2, "gap_type": "direct", "valence_top_at": "Γ", "conduction_bottom_at": "Γ", "least_direct_gap_eV": 2.2, "band_gap_with_spin_orbit_eV": 2.06, "least_direct_gap_with_spin_orbit_eV": 2.06}, "ground_state": {"method": "r²SCAN+rVV10", "program": "dft", "energy_above_hull_meV_per_atom": 50, "band_gap_eV": 1.77, "magnetic_order": "none"}, "run_times": {"this_property": ["HSE06 single point with band energies, 2 runs (8 atoms, bands at 5 k-points): 8 s (30 k-points) and 24 s (45 k-points) on 16 vCPUs.", "r²SCAN+SOC single point with band energies (8 atoms, 32 k-points, with a search for the band edges over many further k-points): 20 s on 16 vCPUs (Intel Xeon).", "HSE06+SOC single point (8 atoms, 30 k-points): 2.9 min on 16 vCPUs (Intel Xeon).", "r²SCAN single point, 2 runs (8 atoms): 10 s (36 k-points) and 17 s (144 k-points) on 4 vCPUs (Intel Xeon).", "r²SCAN single point with band energies, 2 runs (8 atoms, 36 k-points): 17 s (bands at 22 k-points) and 18 s (bands at 108 k-points) on 4 vCPUs (Intel Xeon).", "Together these used 64 vCPU-minutes."]}}